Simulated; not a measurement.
{"formula": "Cs2GdTmS4", "space_group": "P-3m1", "property": "magnetic ground state among collinear orders", "method": {"name": "r²SCAN+rVV10", "program": "our DFT code", "known_error": "On compounds whose moments are Gd's in our tests, it told rightly whether a magnet has a net moment or is an antiferromagnet in 74 of 88, and gave a net moment to 14 of the 68 antiferromagnets. Its competing phases and elements may have used any of our builds. Put on one zero, their energies agreed within 0.13 meV per atom in nine of ten, but about one magnetic run in fifty ended in another state."}, "notes": ["The moments are spins alone, and a site's is that within a sphere whose radius is about 0.4 of its atom's shortest bond.", "Tm is calculated as trivalent, with its 4f electrons held in the core, so their moment and levels are left out. Its PAW file is pslibrary's, regenerated with an added f projector that was set by agreement with VASP.", "Tm's empty 4f level may really lie below the conduction band, and narrow the gap.", "The gap in r²SCAN+rVV10 is usually too narrow, unless a real 4f level lies inside it.", "The nearest spins form triangles, whose three spins can't all be opposed. So a non-collinear order, which this search leaves out, may be lower."], "caution": "Some of these results are doubtful; see the notes after them.", "values": {"magnetic_order_without_the_4f_moments_of_Tm": "antiferromagnetic", "kind_of_order_is_decided_in_this_method": true, "net_moment_without_the_4f_moments_of_Tm_μB_per_formula_unit": 0.0, "site_moments_without_the_4f_moments_of_Tm_μB": {"Gd": [6.97, -6.97]}, "list_of_orders": [{"order": "the ground state's order (spins opposed in 2/3 of the Gd–Gd pairs at 4.05 Å, 2/3 at 7.01 Å and none at 16.01 Å)", "energy_meV_per_magnetic_atom": -1.9}, {"order": "spins opposed in 2/3 of the Gd–Gd pairs at 4.05 Å, 2/3 at 7.01 Å and all at 16.01 Å", "energy_meV_per_magnetic_atom": -1.9}, {"order": "spins opposed in 2/3 of the Gd–Gd pairs at 4.05 Å, 1/3 at 7.01 Å and all at 16.01 Å", "energy_meV_per_magnetic_atom": -1.8}, {"order": "parallel spins", "energy_meV_per_magnetic_atom": 0}]}, "structure": {"cell": {"a": 4.049, "c": 16.007}, "sites": [["Cs", "2d", "1/3", "2/3", 0.2522], ["Gd", "1a", 0, 0, 0], ["Tm", "1b", 0, 0, 0.5], ["S", "2d", "1/3", "2/3", 0.589], ["S", "2d", "1/3", "2/3", 0.9061]], "relaxed_in": "r²SCAN+rVV10", "starting_structure": "a calculated one from the Open Quantum Materials Database"}, "ground_state": {"method": "r²SCAN+rVV10", "program": "our DFT code", "energy_above_hull_meV_per_atom": 3}, "notes_on_the_results": {"notes": ["By their coarse meshes of k-points, the list's energies can be several meV off.", "Spins are opposed in 2/3 of the Gd–Gd pairs at 4.05 Å. The spins form alternating (100) layers, 3.5 Å apart.", "This is the lowest state found from five collinear starts. The list's distances and energies, per Gd, are from rougher runs with fewer k-points, on the structure relaxed from parallel spins. With the full k-points, and relaxed only where that promised a gain, this state lies 1.8 meV per Gd below parallel spins. Relaxing this order promised next to no gain, so its structure is the one to which the parallel start relaxed. The list leaves out further states, from 0.0 up."]}}